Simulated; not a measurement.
{"series": "Guests making the same hops into vacancies of amorphous Ta₃₉Al₁₄N₄₇: hop 4, between sites of Ta", "what_changes": "the guest", "about": "These values are gathered from the members' own records, and the series may have further members that aren't given here. A pair of members is compared in the methods that have both. The methods disagree on it if two put it in opposite orders, each by more than any stated margin, and it's otherwise too close to tell if one is within that margin. Signs are counted likewise. A percentage is null where the mean size is within the margin. Agreement between methods doesn't show that they're right.", "quantities": [{"quantity": "the energy of putting the guest on that site, against both elements, in eV", "methods_and_checks": ["Plane-wave PAW DFT, on paths that a learned potential proposed, in cells of 100 to 120 atoms that learned potentials quenched. The other methods are single points on them, and PBEsol's and RPBE's are scaled to their own volumes. This sort of host hasn't been checked. In metallic glasses, changes between guests in the main method's mean activation over the host's own atom missed those in measured activation energies of diffusion by 105% of their size. Sites differ, and one guest's barriers in one host scatter by a median 60% of their mean."], "members": [{"member": "Li", "r²SCAN": 0.74, "PBEsol": 0.98, "RPBE": 0.69}, {"member": "Be", "note": "With no vacancy beside it, the guest slid 1.1 Å off the site.", "r²SCAN": 0.9, "PBEsol": 1.21, "RPBE": 0.88}, {"member": "B", "note": "With no vacancy beside it, the guest slid 1.3 Å off the site.", "r²SCAN": 1.75, "PBEsol": 2.06, "RPBE": 1.64}, {"member": "Na", "r²SCAN": 2.28, "PBEsol": 2.59, "RPBE": 2.34}, {"member": "Mg", "r²SCAN": 0.96, "RPBE": 0.94}, {"member": "Al", "PBEsol": 1.23, "RPBE": 1.1}, {"member": "Si", "note": "With no vacancy beside it, the guest slid 1.0 Å off the site.", "r²SCAN": 1.5, "PBEsol": 1.63, "RPBE": 1.49}, {"member": "K", "r²SCAN": 4.8, "PBEsol": 4.81, "RPBE": 4.85}, {"member": "Ti", "r²SCAN": -0.95, "PBEsol": -0.87, "RPBE": -0.85}, {"member": "V", "r²SCAN": 0.21, "PBEsol": 0.25}, {"member": "Cr"}, {"member": "Mn"}, {"member": "Fe"}, {"member": "Co"}, {"member": "Ni"}, {"member": "Cu", "r²SCAN": 2.14, "PBEsol": 2.38, "RPBE": 2.07}, {"member": "Zn", "r²SCAN": 2.37, "PBEsol": 2.56, "RPBE": 2.28}, {"member": "Ga", "r²SCAN": 2.46, "PBEsol": 2.62, "RPBE": 2.39}, {"member": "Ge", "r²SCAN": 2.85, "PBEsol": 2.9, "RPBE": 2.76}, {"member": "Y", "r²SCAN": 0.41, "PBEsol": 0.29, "RPBE": 0.28}, {"member": "Zr", "r²SCAN": -0.67, "PBEsol": -0.67, "RPBE": -0.69}, {"member": "Nb", "r²SCAN": -0.02, "PBEsol": -0.02, "RPBE": -0.03}, {"member": "Ru", "PBEsol": 2.45, "RPBE": 2.32}, {"member": "Rh", "r²SCAN": 2.44, "PBEsol": 2.61}, {"member": "Pd", "r²SCAN": 2.02, "PBEsol": 2.11, "RPBE": 1.85}, {"member": "Ag", "r²SCAN": 3.71, "PBEsol": 3.73, "RPBE": 3.45}, {"member": "In", "r²SCAN": 3.73, "PBEsol": 3.83, "RPBE": 3.73}, {"member": "Sn", "r²SCAN": 4.04, "PBEsol": 3.93, "RPBE": 3.75}, {"member": "Sb", "r²SCAN": 3.73, "PBEsol": 3.25, "RPBE": 3.4}, {"member": "La", "r²SCAN": 2.51, "PBEsol": 2.19, "RPBE": 2.09}, {"member": "Hf", "r²SCAN": -0.73, "PBEsol": -0.68, "RPBE": -0.66}, {"member": "W", "r²SCAN": 1.51, "PBEsol": 1.34, "RPBE": 1.39}, {"member": "Re", "r²SCAN": 2.25, "PBEsol": 2.15, "RPBE": 2.17}, {"member": "Ir", "r²SCAN": 2.96, "PBEsol": 3.12, "RPBE": 2.9}, {"member": "Pt", "note": "With no vacancy beside it, the guest slid 1.1 Å off the site.", "r²SCAN": 1.75, "PBEsol": 2.01, "RPBE": 1.64}, {"member": "Au", "note": "With no vacancy beside it, the guest slid 1.2 Å off the site.", "r²SCAN": 3.19, "PBEsol": 3.28, "RPBE": 2.97}, {"member": "Bi", "r²SCAN": 4.66, "PBEsol": 4.12, "RPBE": 4.28}]}, {"quantity": "the guest's binding to the vacancy, positive where they attract, in eV", "methods_and_checks": ["Plane-wave PAW DFT, on paths that a learned potential proposed, in cells of 100 to 120 atoms that learned potentials quenched. The other methods are single points on them, and PBEsol's and RPBE's are scaled to their own volumes. This sort of host hasn't been checked. In metallic glasses, changes between guests in the main method's mean activation over the host's own atom missed those in measured activation energies of diffusion by 105% of their size. Sites differ, and one guest's barriers in one host scatter by a median 60% of their mean."], "members": [{"member": "Li", "r²SCAN": -0.48, "PBEsol": -0.35, "RPBE": -0.28}, {"member": "Be", "note": "The guest's places with and without the vacancy are 1.7 Å apart, so the difference between two sites might count as binding."}, {"member": "B", "note": "The guest's places with and without the vacancy are 1.7 Å apart, so the difference between two sites might count as binding."}, {"member": "Na", "r²SCAN": 0.03, "PBEsol": 0.19, "RPBE": 0.18}, {"member": "Mg", "note": "Its record lists a doubt.", "r²SCAN": -0.05, "PBEsol": 0.07}, {"member": "Al", "PBEsol": -0.04, "RPBE": -0.14}, {"member": "Si", "note": "The guest's places with and without the vacancy are 1.3 Å apart, so the difference between two sites might count as binding."}, {"member": "K", "r²SCAN": 1.1, "PBEsol": 1.24}, {"member": "Ti", "RPBE": -0.22}, {"member": "V", "r²SCAN": -0.33, "PBEsol": -0.34, "RPBE": -0.29}, {"member": "Cr"}, {"member": "Mn"}, {"member": "Fe"}, {"member": "Co"}, {"member": "Ni"}, {"member": "Cu", "r²SCAN": -0.49, "RPBE": -0.33}, {"member": "Zn", "r²SCAN": -0.03, "PBEsol": 0.17, "RPBE": 0.0}, {"member": "Ga", "note": "Its record lists a doubt.", "r²SCAN": -0.15, "PBEsol": 0.14, "RPBE": -0.08}, {"member": "Ge", "note": "The guest's places with and without the vacancy are 1.2 Å apart, so the difference between two sites might count as binding."}, {"member": "Y", "r²SCAN": 0.69, "PBEsol": 0.62, "RPBE": 0.56}, {"member": "Zr", "r²SCAN": 0.19, "RPBE": 0.09}, {"member": "Nb", "r²SCAN": -0.08, "PBEsol": -0.09, "RPBE": -0.08}, {"member": "Ru", "note": "Its record lists a doubt.", "r²SCAN": -0.16, "PBEsol": -0.19, "RPBE": -0.12}, {"member": "Rh", "note": "The pair falls from its start with hardly any barrier, so that is no resting place."}, {"member": "Pd", "note": "Its record lists a doubt.", "r²SCAN": -0.25, "PBEsol": -0.09, "RPBE": -0.18}, {"member": "Ag", "note": "Its record lists a doubt.", "r²SCAN": 0.31, "PBEsol": 0.43, "RPBE": 0.29}, {"member": "In", "note": "Its record lists a doubt.", "PBEsol": 0.8, "RPBE": 0.68}, {"member": "Sn", "note": "Its record lists a doubt.", "r²SCAN": 0.99, "PBEsol": 1.18, "RPBE": 0.92}, {"member": "Sb", "note": "Its record lists a doubt.", "r²SCAN": 0.24, "RPBE": 0.22}, {"member": "La", "r²SCAN": 1.83, "RPBE": 1.55}, {"member": "Hf", "r²SCAN": 0.14, "PBEsol": 0.18, "RPBE": 0.07}, {"member": "W", "r²SCAN": -0.05, "PBEsol": -0.06, "RPBE": -0.03}, {"member": "Re", "r²SCAN": -0.15, "PBEsol": -0.15, "RPBE": -0.09}, {"member": "Ir", "note": "Its record lists a doubt.", "r²SCAN": -0.21, "PBEsol": -0.11, "RPBE": -0.13}, {"member": "Pt", "note": "Its record lists a doubt.", "r²SCAN": -0.14, "PBEsol": 0.13, "RPBE": 0.0}, {"member": "Au", "note": "Its record lists a doubt.", "r²SCAN": 0.11, "PBEsol": 0.37, "RPBE": 0.27}, {"member": "Bi", "note": "Its record lists a doubt.", "r²SCAN": 0.59, "PBEsol": 0.55, "RPBE": 0.54}]}, {"quantity": "the hop's barrier, in eV", "methods_and_checks": ["Plane-wave PAW DFT, on paths that a learned potential proposed, in cells of 100 to 120 atoms that learned potentials quenched. The other methods are single points on them, and PBEsol's and RPBE's are scaled to their own volumes. This sort of host hasn't been checked. In metallic glasses, changes between guests in the main method's mean activation over the host's own atom missed those in measured activation energies of diffusion by 105% of their size. Sites differ, and one guest's barriers in one host scatter by a median 60% of their mean."], "members": [{"member": "Li", "r²SCAN": 0.43, "PBEsol": 0.67, "RPBE": 0.58}, {"member": "Be", "note": "The guest hardly rests at its start, as its path rises by under 0.05 eV, on the band or in the single points."}, {"member": "B", "note": "Its record lists a doubt.", "r²SCAN": 0.69, "PBEsol": 0.74}, {"member": "Na", "r²SCAN": 0.53, "PBEsol": 0.39, "RPBE": 0.5}, {"member": "Mg", "note": "Its record lists a doubt.", "r²SCAN": 0.71}, {"member": "Al", "r²SCAN": 0.33, "RPBE": 0.34}, {"member": "Si", "r²SCAN": 0.25, "PBEsol": 0.18, "RPBE": 0.22}, {"member": "K", "r²SCAN": 1.21, "RPBE": 1.13}, {"member": "Ti", "r²SCAN": 1.51, "PBEsol": 1.42, "RPBE": 1.41}, {"member": "V", "r²SCAN": 0.96, "RPBE": 1.01}, {"member": "Cr"}, {"member": "Mn"}, {"member": "Fe"}, {"member": "Co"}, {"member": "Ni"}, {"member": "Cu", "RPBE": 0.09}, {"member": "Zn", "r²SCAN": 0.15, "PBEsol": 0.04, "RPBE": 0.12}, {"member": "Ga", "note": "Its record lists a doubt.", "r²SCAN": 0.17, "PBEsol": 0.09, "RPBE": 0.12}, {"member": "Ge", "note": "The guest hardly rests at its start, as its path rises by under 0.05 eV, on the band or in the single points."}, {"member": "Y", "PBEsol": 1.46, "RPBE": 1.49}, {"member": "Zr", "r²SCAN": 1.96, "PBEsol": 1.86, "RPBE": 1.8}, {"member": "Nb", "r²SCAN": 1.9, "PBEsol": 1.84, "RPBE": 1.8}, {"member": "Ru", "note": "Its record lists a doubt.", "r²SCAN": 0.27, "PBEsol": 0.25, "RPBE": 0.27}, {"member": "Rh", "note": "The guest hardly rests at its start, as its path rises by under 0.05 eV, on the band or in the single points."}, {"member": "Pd", "note": "Its record lists a doubt.", "r²SCAN": 0.27, "PBEsol": 0.19, "RPBE": 0.25}, {"member": "Ag", "note": "Its record lists a doubt.", "r²SCAN": 0.19, "PBEsol": 0.12, "RPBE": 0.16}, {"member": "In", "note": "Its record lists a doubt.", "r²SCAN": 0.05, "PBEsol": -0.04, "RPBE": -0.03}, {"member": "Sn", "note": "Its record lists a doubt.", "r²SCAN": 0.19, "RPBE": 0.19}, {"member": "Sb", "note": "Its record lists a doubt.", "r²SCAN": 0.36, "PBEsol": 0.38, "RPBE": 0.33}, {"member": "La", "r²SCAN": 1.88, "PBEsol": 1.87, "RPBE": 1.78}, {"member": "Hf", "r²SCAN": 2.04, "PBEsol": 1.96, "RPBE": 1.86}, {"member": "Ta", "r²SCAN": 2.09, "PBEsol": 2.01, "RPBE": 1.96}, {"member": "W", "PBEsol": 1.63, "RPBE": 1.56}, {"member": "Re", "r²SCAN": 1.08, "PBEsol": 0.99, "RPBE": 0.99}, {"member": "Ir", "note": "Its record lists a doubt.", "r²SCAN": 0.14, "RPBE": 0.08}, {"member": "Pt", "note": "Its record lists a doubt.", "r²SCAN": 0.81, "PBEsol": 0.77, "RPBE": 0.82}, {"member": "Au", "note": "Its record lists a doubt.", "r²SCAN": 0.53, "PBEsol": 0.48, "RPBE": 0.58}, {"member": "Bi", "note": "Its record lists a doubt.", "r²SCAN": 0.3, "PBEsol": 0.31}]}, {"quantity": "the energy of forming the vacancy beside the guest and making the hop, over that for the host's own atom, in eV", "methods_and_checks": ["Plane-wave PAW DFT, on paths that a learned potential proposed, in cells of 100 to 120 atoms that learned potentials quenched. The other methods are single points on them, and PBEsol's and RPBE's are scaled to their own volumes. This sort of host hasn't been checked. In metallic glasses, changes between guests in the main method's mean activation over the host's own atom missed those in measured activation energies of diffusion by 105% of their size. Sites differ, and one guest's barriers in one host scatter by a median 60% of their mean."], "members": [{"member": "Li", "r²SCAN": -1.18, "PBEsol": -0.99, "RPBE": -1.1}, {"member": "Be", "note": "The guest hardly rests at its start, as its path rises by under 0.05 eV, on the band or in the single points."}, {"member": "B", "note": "The guest's places with and without the vacancy are 1.7 Å apart, so the difference between two sites might count as binding."}, {"member": "Na", "r²SCAN": -1.59, "PBEsol": -1.82, "RPBE": -1.64}, {"member": "Mg", "note": "Its record lists a doubt.", "r²SCAN": -1.32, "PBEsol": -1.38, "RPBE": -1.26}, {"member": "Al", "PBEsol": -1.71, "RPBE": -1.47}, {"member": "Si", "note": "The guest's places with and without the vacancy are 1.3 Å apart, so the difference between two sites might count as binding."}, {"member": "K", "r²SCAN": -1.98, "PBEsol": -2.13, "RPBE": -1.95}, {"member": "Ti", "r²SCAN": -0.32, "PBEsol": -0.36, "RPBE": -0.33}, {"member": "V", "r²SCAN": -0.8, "PBEsol": -0.55, "RPBE": -0.65}, {"member": "Cr"}, {"member": "Mn"}, {"member": "Fe"}, {"member": "Co"}, {"member": "Ni"}, {"member": "Cu", "r²SCAN": -1.49, "RPBE": -1.54}, {"member": "Zn", "r²SCAN": -1.9, "PBEsol": -2.14, "RPBE": -1.84}, {"member": "Ga", "note": "Its record lists a doubt.", "PBEsol": -2.06, "RPBE": -1.76}, {"member": "Ge", "note": "The guest hardly rests at its start, as its path rises by under 0.05 eV, on the band or in the single points."}, {"member": "Y", "r²SCAN": -1.15, "PBEsol": -1.17, "RPBE": -1.03}, {"member": "Zr", "r²SCAN": -0.32, "PBEsol": -0.35, "RPBE": -0.25}, {"member": "Nb", "r²SCAN": -0.11, "PBEsol": -0.08, "RPBE": -0.08}, {"member": "Ru", "note": "Its record lists a doubt.", "PBEsol": -1.58, "RPBE": -1.57}, {"member": "Rh", "note": "The guest hardly rests at its start, as its path rises by under 0.05 eV, on the band or in the single points."}, {"member": "Pd", "note": "Its record lists a doubt.", "r²SCAN": -1.57, "PBEsol": -1.74}, {"member": "Ag", "note": "Its record lists a doubt.", "r²SCAN": -2.2, "PBEsol": -2.32, "RPBE": -2.09}, {"member": "In", "note": "Its record lists a doubt.", "r²SCAN": -2.74, "PBEsol": -2.85, "RPBE": -2.67}, {"member": "Sn", "note": "Its record lists a doubt.", "r²SCAN": -2.88, "PBEsol": -2.96, "RPBE": -2.69}, {"member": "Sb", "note": "Its record lists a doubt.", "r²SCAN": -1.97, "PBEsol": -1.86, "RPBE": -1.86}, {"member": "La", "r²SCAN": -2.04, "PBEsol": -1.91, "RPBE": -1.73}, {"member": "Hf", "r²SCAN": -0.18, "PBEsol": -0.24, "RPBE": -0.18}, {"member": "W", "r²SCAN": -0.38, "PBEsol": -0.31, "RPBE": -0.37}, {"member": "Re", "r²SCAN": -0.86, "PBEsol": -0.87, "RPBE": -0.88}, {"member": "Ir", "note": "Its record lists a doubt.", "r²SCAN": -1.73, "PBEsol": -1.8, "RPBE": -1.75}, {"member": "Pt", "note": "Its record lists a doubt.", "r²SCAN": -1.13, "PBEsol": -1.37, "RPBE": -1.14}, {"member": "Au", "note": "Its record lists a doubt.", "r²SCAN": -1.67, "PBEsol": -1.9, "RPBE": -1.65}, {"member": "Bi", "note": "Its record lists a doubt.", "r²SCAN": -2.38, "PBEsol": -2.25, "RPBE": -2.24}]}]}